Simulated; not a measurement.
{"formula": "Mg6Pd5Bi", "space_group": "Immm", "property": "Bader charges", "method": {"name": "r²SCAN, with Bader's analysis of the density", "program": "our DFT code", "known_error": "In our tests on over 100 crystals, our DFT code's and VASP's mean charges of an element differed by 0.01 e in the median, and by about 0.3 e at most, in perchlorates, where our DFT code's match a calculation with all the electrons."}, "notes": ["Sites are numbered by element in the order of the structure's list, and are given only where an element's atoms differ by 0.05 e or more.", "A Bader charge is not an oxidation state: in a salt it's usually smaller, and in an alloy it also counts how the atoms share the space.", "Our own script averages the atoms' charges, and gives any maximum of the density on a bond between two like atoms of a non-metal or metalloid to those atoms.", "Electrons between the atoms, as in an electride, count as an atom's unless the density has a maximum there.", "The values leave out spin–orbit coupling."], "structure": {"cell": {"a": 4.459, "b": 6.859, "c": 13.483}, "sites": [["Mg", "4g", 0, 0.2165, 0], ["Mg", "8l", 0, 0.2676, 0.3254], ["Pd", "2b", 0, 0.5, 0.5], ["Pd", "4i", 0, 0, 0.1696], ["Pd", "4j", 0.5, 0, 0.3355], ["Bi", "2c", 0.5, 0.5, 0]], "relaxed_in": "r²SCAN", "starting_structure": "a calculated one from the Alexandria database"}, "values": {"mean_charges_e": {"Mg": 1.58, "Pd": -1.66, "Bi": -1.15}, "charges_of_unlike_sites_e": {"Pd1": -1.72, "Pd2": -1.78, "Pd3": -1.51}, "mean_basin_volumes_Å3": {"Mg": 5.8, "Pd": 27.7, "Bi": 32.9}}, "ground_state": {"method": "r²SCAN", "program": "our DFT code", "energy_above_hull_meV_per_atom": 65, "magnetic_order": "none"}, "run_times": {"this_property": ["Our DFT code, r²SCAN single point with Bader charges (12 atoms, 432 k-points): 45 s on 4 vCPUs (Intel Xeon)."]}}